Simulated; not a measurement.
{"formula": "Ca5SeS4", "space_group": "C2/m", "property": "Seebeck coefficient against doping and temperature", "of": {"carriers": "electrons"}, "method": {"name": "Boltzmann equation at a constant relaxation time, on r²SCAN's bands with spin–orbit coupling", "program": "The DFT code and BoltzTraP2 26.3.1", "known_error": "In our only tests with gaps over 1 eV in r²SCAN, on three oxides and TiCoSb, whose gaps reach 2.2 eV, it fell short of all 14 measured coefficients, typically by a third. Our checks add no k-points between the lines that a note describes, so a value can occasionally be off by several times what they show, above all where many bands cross near an edge, as in a supercell."}, "notes": ["Each mass is that of one parabolic band with as many electrons and the same conductivity or Seebeck coefficient.", "The values without an axis are for grains of all orientations side by side. In so low a symmetry the axes are the conductivity's principal ones, which are found anew at each doping and temperature.", "While one sign of carrier conducts, the coefficient depends on how the relaxation time changes with energy, and not on its length. The second set of values has scattering in proportion to the density of states, which in doped crystals missed measurements by more, nearly always falling short, and sometimes had the wrong sign.", "The highest power factor is sought among the dopings of 10¹⁷ to 10²¹ per cm³ that give the coefficient the carriers' own sign, and leave the Fermi level within 0.5 eV of the gap.", "Doping only moves the Fermi level in the static crystal's bands, which is crude at 10²¹ per cm³. Phonon drag and polarons are left out, and whether the crystal can be so doped or so heated isn't calculated.", "The remaining notes are on the crystal's structure and ground state.", "The gap in r²SCAN is typically 20 to 30% too narrow, by our tests."], "values": {"net_doping_per_cm3": [1e+18, 1e+19, 1e+20, 1e+21], "seebeck_coefficient_microvolt_per_K": {"300 K": [-501, -305, -129, -33], "600 K": [-592, -394, -204, -64], "900 K": [-644, -446, -253, -91]}, "seebeck_coefficient_with_scattering_by_density_of_states_microvolt_per_K": {"300 K": [-456, -262, -95, -19], "600 K": [-545, -348, -162, -39], "900 K": [-596, -399, -208, -59]}, "seebeck_coefficient_by_axis_microvolt_per_K": {"best conducting": {"300 K": [-501, -305, -129, -33], "600 K": [-592, -394, -204, -65], "900 K": [-645, -447, -253, -92]}, "second": {"300 K": [-501, -305, -129, -32], "600 K": [-592, -394, -204, -64], "900 K": [-645, -447, -253, -94]}, "third": {"300 K": [-501, -305, -129, -33], "600 K": [-592, -394, -204, -63], "900 K": [-644, -446, -252, -88]}}, "conductivity_over_relaxation_time_1e18_per_ohm_m_s": {"300 K": [0.066, 0.66, 6.5, 59], "600 K": [0.064, 0.64, 6.4, 59], "900 K": [0.063, 0.63, 6.2, 58]}, "conductivity_over_relaxation_time_by_axis_1e18_per_ohm_m_s": {"best conducting": {"300 K": [0.066, 0.66, 6.5, 59], "600 K": [0.065, 0.64, 6.4, 59], "900 K": [0.063, 0.63, 6.2, 58]}, "second": {"300 K": [0.066, 0.66, 6.5, 59], "600 K": [0.064, 0.64, 6.4, 59], "900 K": [0.063, 0.63, 6.2, 58]}, "third": {"300 K": [0.066, 0.66, 6.5, 59], "600 K": [0.064, 0.64, 6.4, 59], "900 K": [0.063, 0.63, 6.2, 57]}}, "fermi_level_above_the_conduction_band_bottom_eV": {"300 K": [-0.09, -0.02, 0.06, 0.32], "600 K": [-0.23, -0.11, 0.03, 0.32], "900 K": [-0.39, -0.21, -0.01, 0.31]}, "conductivity_mass_in_electron_masses": {"300 K": [0.43, 0.43, 0.43, 0.48], "600 K": [0.44, 0.44, 0.44, 0.48], "900 K": [0.45, 0.45, 0.45, 0.49]}, "seebeck_mass_in_electron_masses": {"300 K": [1.1, 1.1, 1.1, 1.1], "600 K": [1.1, 1.1, 1.1, 1.1], "900 K": [1.1, 1.1, 1.1, 1.1]}, "highest_power_factor_over_relaxation_time_1e10_W_per_m_K2_s": {"300 K": 11, "600 K": 30, "900 K": 53}, "doping_at_that_power_factor_per_cm3": {"300 K": 1e+20, "600 K": 3e+20, "900 K": 5e+20}, "seebeck_coefficient_at_that_power_factor_microvolt_per_K": {"300 K": -132, "600 K": -135, "900 K": -138}, "gap_of_these_bands_eV": 2.61}, "structure": {"cell": {"a": 13.471, "b": 4.06, "c": 9.952, "beta": 119.5}, "sites": [["Ca", "2a", 0, 0, 0], ["Ca", "4i", 0.2022, 0, 0.805], ["Ca", "4i", 0.3968, 0, 0.6038], ["Se", "2c", 0, 0, 0.5], ["S", "4i", 0.2004, 0, 0.298], ["S", "4i", 0.4006, 0, 0.0993]], "relaxed_in": "r²SCAN", "starting_structure": "a calculated one from the Alexandria database"}, "ground_state": {"method": "r²SCAN", "program": "dft", "energy_above_hull_meV_per_atom": 6, "magnetic_order": "none"}, "notes_on_the_results": {"notes": ["The bands have a gap of 2.61 eV, against a gap of 2.66 eV without spin–orbit coupling.", "Within 0.3 eV of their bottom, the conduction bands have minima at the zone-boundary point k = (0.5, 0.5, 0) (2 valleys) and at the zone-boundary point k = (1, 0, 0) (one valley). Here k is in the reciprocal axes of the conventional cell. Valleys with a barrier of under 15 meV between them count as one. Where two bands cross, the interpolation can make the crossing look like a valley.", "The sums count the calculated bands' states within 1.2 eV of the band edges, with BoltzTraP2's limit on the Fermi function's argument (fd._FD_XMAX) set to 60. For the second set, our script finds the mean squared velocity at each energy in bins of 0.005 meV, on up to eight randomly shifted k-meshes.", "BoltzTraP2 interpolated the bands from 1,078 k-points that symmetry leaves distinct, and misses further points near the edges by about 1 meV. The crystal's lattice planes lie up to 8.7 Å apart, so each k-point near a band edge was put on a line of 12 across the zone, at right angles to those planes. As a check, the sums were repeated with lines of half as many, and with a Fourier series that is smoother from one line to the next, each time with other random shifts. That changes the given tables of Seebeck coefficients and conductivities by 4% or less, with a coefficient's size taken as at least 86 μV/K and at most 500."]}, "run_times": {"this_property": ["r²SCAN+SOC single point with band energies, 3 runs (10 atoms, 48 k-points): from 34 s (bands at 167 k-points) to 68 s (bands at 211 k-points) on 16 vCPUs (Intel Xeon), summing to 2.3 min.", "r²SCAN+SOC single point with band energies, 3 runs (10 atoms, 48 k-points, bands at 231 k-points): 34 s to 5.0 min each on 16 vCPUs (Intel Xeon), summing to 6.2 min.", "BoltzTraP2, band interpolation and Boltzmann transport, 3 runs (10 atoms, 10 bands): from 13 s (829 irreducible k-points) to 18 s (1,078 irreducible k-points) on 4 vCPUs (Intel Xeon), summing to 45 s.", "BoltzTraP2, band interpolation and search for valleys (10 atoms, 10 bands, 391 irreducible k-points): 4 s on 4 vCPUs (AMD EPYC).", "Together these used 2.3 vCPU-hours."]}}